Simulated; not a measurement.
{"material": "amorphous SiO₂/largely crystalline HfO₂ with an oxide layer of 50% B and 50% Dy", "family": "dipole layers between amorphous silica and largely crystalline hafnia", "design": {"dopant": "B", "codopant": "Dy", "share": 50}, "added_cations_1e14_per_cm2": {"B": 3.63, "Dy": 3.63}, "method": "Learned potentials made this structure. NEP89 quenched the two films, and PET-MAD relaxed them, and then, with every mass set to 25 u, melted the middle of the stack at 5000 K, held it at 3200 K for 4.5 ps, cooled it to 1400 K in 9 ps and then to 100 K, and relaxed it. r²SCAN in our DFT code at 500 eV (PAW, Γ point, dipole correction) then relaxed it for up to 12 steps, towards 0.12 eV/Å. Atoms tagged 0 stayed where the potentials put them, and those tagged 2 moved as one body. The undoped stacks' and crystalline oxides' values were calculated beforehand in our DFT code, with the same PAW files. A threshold shift is the vacuum step of a blank, which is the same stack with a layer of HfO₂, less this stack's. The learned potential is poor for open 4f shells, so it melted Y in place of Dy, and only the DFT relaxation tells the two apart. There Dy is trivalent, with its 4f electrons held in the core, so their levels are left out of the gap.", "check_against_measurements": "This method missed its check: for six elements, differences between mean shifts were 0.32 V off, where 0.25 was allowed and predicting no change gives 0.44. That supports a large change's direction, and not its size. The other quantities are unchecked. No measured shift was compared for B. Measured with Dy alone, in other stacks: about −0.25 V from a 1 nm cap, of which an unknown share reached the interface (Van Elshocht et al., Journal of Vacuum Science and Technology B 27, 209, 2009).", "limits": "There is no silicon channel, gate metal or fixed charge, and the layer was put at the interface by hand. The potentials have no explicit long-range electrostatics. PET-MAD's energies favour large dipoles more than r²SCAN's do, so it probably exaggerates differences between layers. The slab's free faces can set its gap. The melt's height is fixed by an assumed volume for each oxide, which the added thickness mostly repeats.", "note": "This is one small glass. Its step scatters from glass to glass by 0.6 to 1.2 V, depending on the layer, so only the mean of many is a prediction. A state's shares are as our DFT code divides it among the atoms, and another division would give other shares.", "caution": "Some of these results are doubtful; see the notes after them.", "zero_of_the_shifts": "The blank only adds HfO₂ to HfO₂, which should shift nothing, yet its vacuum step lies 0.26 ± 0.05 V from that of the stack with no layer, for an unknown cause. So the zero of these shifts is unsure by about that much, and those from the blank were mostly more negative than the measured ones.", "threshold_shift_of_all_cells_V": {"mean": -0.361, "standard_error": 0.077, "cells": 128, "mean_from_the_stack_with_no_layer": -0.097}, "r2SCAN": {"vacuum_step_hafnia_less_silica_eV": -0.969, "slab_gap_eV": 4.306, "highest_filled_state_shares": {"O": 0.95, "Si": 0.0, "Hf": 0.05, "B": 0.0, "Dy": 0.0}, "lowest_empty_state_shares": {"O": 0.44, "Si": 0.0, "Hf": 0.48, "B": 0.01, "Dy": 0.06}, "threshold_shift_V": -0.321, "largest_force_left_eV_per_angstrom": 0.712, "dopants": {"B": {"effective_coordination_number": 2.85, "oxygen_bond_angstrom": 1.37, "share_of_its_oxygens_on_Si": 0.1, "share_of_its_oxygens_on_Hf": 0.6}, "Dy": {"effective_coordination_number": 4.88, "oxygen_bond_angstrom": 2.256, "share_of_its_oxygens_on_Si": 0.17, "share_of_its_oxygens_on_Hf": 0.72}}, "Si_O_Si_bridges": 46, "oxygens_on_one_Si": 4, "O_O_bonds": 0}, "structure_from_the_learned_potentials": {"cell_angstrom": [10.5, 10.5, 29.0], "elements": "O O O Si O Si Si Si Si O O O Si O O Si O O Si O Si O O Si O Si O Si O Si O O O O O Si O O Si O Si O O O O O O Si O O O O O O O Si O Si Si Si Si O Si O O O O O Si O O O O Hf O Hf Hf O O O O O O O O O Hf Hf O O O Hf O Hf O O O O Hf O Hf O O O Hf O Hf Hf O O O O Hf Hf Hf O Hf Hf O Hf O O O Hf Hf Hf O O O Hf O Hf O O O O O O O O Hf O O O O O O O O B Dy O O O B O Dy O O B B O Dy Dy", "tags": "10100111100101111100001100001000111111010101001000010001111010110101010022122122122221112121112222212211211121221221111211112212122111212111122211111111111111111111", "positions_angstrom": [[3.456, 5.324, 9.682], [8.64, 5.703, 7.617], [2.08, 9.75, 9.247], [5.654, 4.928, 6.808], [6.681, 10.021, 8.917], [6.095, 1.001, 9.18], [4.021, 4.71, 11.095], [1.722, 6.162, 11.631], [1.871, 4.972, 9.285], [6.353, 4.644, 8.254], [8.553, 8.902, 7.499], [3.421, 3.202, 11.199], [1.719, 0.686, 8.598], [8.405, 0.812, 12.162], [7.968, 6.051, 12.104], [9.221, 9.979, 11.652], [4.731, 0.898, 10.031], [0.205, 9.863, 12.159], [2.967, 1.622, 6.029], [2.766, 3.223, 5.718], [8.082, 9.222, 8.996], [2.188, 3.916, 8.087], [7.691, 7.817, 9.862], [2.248, 2.057, 11.369], [8.873, 7.211, 5.47], [7.969, 4.474, 8.464], [9.904, 9.843, 5.458], [2.728, 4.519, 6.672], [8.17, 4.609, 10.028], [0.227, 0.651, 5.999], [0.451, 7.987, 6.84], [4.494, 1.259, 5.536], [7.763, 3.403, 12.225], [9.13, 9.958, 9.991], [3.418, 8.278, 12.88], [2.707, 8.287, 9.511], [1.597, 1.672, 9.916], [5.325, 9.836, 12.075], [8.563, 2.838, 6.076], [3.146, 0.856, 12.054], [8.208, 5.837, 6.046], [7.146, 1.865, 10.094], [2.876, 1.287, 7.623], [5.794, 1.76, 12.308], [8.455, 3.114, 7.69], [5.592, 3.574, 5.942], [0.692, 6.644, 12.759], [9.53, 8.482, 6.286], [0.432, 0.506, 7.615], [6.58, 5.996, 5.999], [1.726, 0.815, 5.337], [1.811, 7.453, 10.608], [4.114, 5.325, 6.933], [0.811, 6.047, 8.626], [7.326, 1.817, 5.661], [7.458, 7.573, 11.466], [4.145, 8.371, 10.234], [4.713, 0.748, 11.654], [4.596, 8.41, 11.819], [1.43, 6.865, 7.374], [7.308, 1.908, 11.742], [1.761, 5.754, 6.223], [7.285, 4.692, 11.385], [1.172, 4.849, 10.755], [8.563, 4.352, 5.391], [3.204, 5.641, 12.174], [5.712, 1.647, 7.775], [5.909, 7.434, 11.893], [5.797, 2.002, 6.204], [8.357, 8.669, 12.228], [2.737, 7.598, 8.004], [9.898, 2.016, 5.695], [8.207, 3.105, 21.85], [9.68, 10.104, 23.234], [8.27, 0.782, 15.786], [9.682, 3.104, 23.234], [1.843, 8.354, 22.131], [6.167, 7.187, 17.781], [0.476, 4.852, 23.602], [2.956, 6.604, 21.847], [0.156, 4.108, 13.711], [5.677, 6.606, 21.653], [8.535, 1.356, 23.663], [3.284, 4.854, 23.661], [8.205, 6.608, 21.85], [6.188, 2.709, 14.859], [5.91, 3.151, 19.487], [0.577, 8.264, 16.544], [0.476, 8.355, 23.605], [1.535, 4.988, 20.04], [5.676, 10.105, 21.653], [5.565, 6.432, 19.505], [8.798, 6.432, 18.066], [7.986, 8.263, 18.377], [0.43, 3.104, 21.646], [5.724, 1.354, 23.61], [2.958, 3.105, 21.846], [8.536, 8.357, 23.663], [4.43, 3.103, 23.236], [1.694, 1.265, 19.955], [7.094, 1.356, 22.138], [3.283, 1.355, 23.66], [4.45, 0.122, 16.392], [1.093, 0.14, 17.624], [7.095, 4.855, 22.136], [1.834, 8.55, 19.911], [10.341, 6.352, 19.563], [10.122, 0.895, 16.12], [0.427, 10.103, 21.647], [6.863, 4.942, 20.006], [0.428, 6.605, 21.648], [8.537, 4.857, 23.662], [2.619, 5.161, 18.341], [7.092, 8.356, 22.14], [1.845, 4.853, 22.131], [9.627, 1.223, 19.551], [9.62, 5.679, 14.013], [0.184, 10.131, 19.452], [9.596, 4.465, 19.349], [4.427, 10.104, 23.237], [9.517, 8.272, 19.836], [2.449, 8.375, 16.008], [1.982, 3.294, 18.044], [8.64, 4.332, 17.43], [1.844, 1.355, 22.13], [9.681, 6.605, 23.234], [6.709, 9.902, 17.936], [5.725, 4.854, 23.607], [9.911, 2.776, 17.386], [4.428, 6.603, 23.237], [5.68, 3.104, 21.652], [5.676, 10.346, 19.545], [1.06, 6.59, 17.977], [5.251, 5.033, 14.991], [3.283, 8.354, 23.659], [4.466, 4.662, 19.133], [0.476, 1.355, 23.602], [6.868, 1.388, 20.081], [9.546, 9.302, 17.584], [10.417, 7.067, 15.149], [0.344, 2.81, 19.354], [2.955, 10.105, 21.847], [8.204, 10.106, 21.85], [5.724, 8.354, 23.612], [6.971, 3.243, 17.772], [6.652, 8.345, 20.028], [0.287, 9.727, 15.171], [4.246, 3.506, 16.162], [5.659, 4.737, 11.212], [0.583, 2.806, 13.639], [6.387, 1.294, 16.473], [4.757, 1.584, 18.811], [3.6, 7.132, 19.115], [0.491, 1.98, 14.704], [5.367, 3.636, 15.194], [8.653, 4.942, 15.554], [4.409, 8.488, 16.719], [3.835, 9.437, 18.857], [1.109, 2.407, 12.427], [3.054, 8.384, 19.334], [4.262, 4.926, 15.959], [3.589, 5.858, 16.616], [1.386, 8.727, 13.503], [2.96, 1.269, 17.652]]}, "structure_after_r2SCAN": {"cell_angstrom": [10.5, 10.5, 29.0], "elements": "O O O Si O Si Si Si Si O O O Si O O Si O O Si O Si O O Si O Si O Si O Si O O O O O Si O O Si O Si O O O O O O Si O O O O O O O Si O Si Si Si Si O Si O O O O O Si O O O O Hf O Hf Hf O O O O O O O O O Hf Hf O O O Hf O Hf O O O O Hf O Hf O O O Hf O Hf Hf O O O O Hf Hf Hf O Hf Hf O Hf O O O Hf Hf Hf O O O Hf O Hf O O O O O O O O Hf O O O O O O O O B Dy O O O B O Dy O O B B O Dy Dy", "tags": "10100111100101111100001100001000111111010101001000010001111010110101010022122122122221112121112222212211211121221221111211112212122111212111122211111111111111111111", "positions_angstrom": [[3.479, 5.348, 9.642], [8.64, 5.703, 7.617], [2.113, 9.762, 9.235], [5.654, 4.928, 6.808], [6.681, 10.021, 8.917], [6.09, 0.999, 9.178], [4.062, 4.725, 11.041], [1.786, 6.179, 11.582], [1.892, 4.986, 9.268], [6.353, 4.644, 8.254], [8.553, 8.902, 7.499], [3.47, 3.217, 11.144], [1.719, 0.686, 8.598], [8.426, 0.863, 12.108], [8.014, 6.102, 12.062], [9.241, 10.053, 11.573], [4.734, 0.882, 10.039], [0.257, 9.979, 11.949], [2.967, 1.622, 6.029], [2.766, 3.223, 5.718], [8.082, 9.222, 8.996], [2.188, 3.916, 8.087], [7.694, 7.825, 9.846], [2.259, 2.112, 11.363], [8.873, 7.211, 5.47], [7.969, 4.474, 8.464], [9.904, 9.843, 5.458], [2.728, 4.519, 6.672], [8.204, 4.625, 10.021], [0.227, 0.651, 5.999], [0.451, 7.987, 6.84], [4.494, 1.259, 5.536], [7.762, 3.432, 12.204], [9.122, 10.012, 9.928], [3.41, 8.336, 12.89], [2.742, 8.305, 9.493], [1.596, 1.685, 9.921], [5.308, 9.864, 12.113], [8.563, 2.838, 6.076], [3.139, 0.904, 12.057], [8.208, 5.837, 6.046], [7.122, 1.904, 10.073], [2.876, 1.287, 7.623], [5.81, 1.764, 12.301], [8.455, 3.114, 7.69], [5.592, 3.574, 5.942], [0.762, 6.684, 12.686], [9.53, 8.482, 6.286], [0.432, 0.506, 7.615], [6.58, 5.996, 5.999], [1.726, 0.815, 5.337], [1.844, 7.472, 10.574], [4.114, 5.325, 6.933], [0.811, 6.047, 8.626], [7.326, 1.817, 5.661], [7.473, 7.621, 11.444], [4.172, 8.386, 10.245], [4.706, 0.774, 11.661], [4.603, 8.431, 11.835], [1.43, 6.865, 7.374], [7.31, 1.944, 11.715], [1.761, 5.754, 6.223], [7.308, 4.72, 11.365], [1.214, 4.862, 10.74], [8.563, 4.352, 5.391], [3.26, 5.666, 12.119], [5.712, 1.647, 7.775], [5.94, 7.483, 11.913], [5.797, 2.002, 6.204], [8.393, 8.728, 12.168], [2.737, 7.598, 8.004], [9.898, 2.016, 5.695], [7.562, 3.73, 21.294], [9.036, 10.729, 22.679], [7.803, 1.419, 15.159], [9.038, 3.729, 22.679], [1.199, 8.979, 21.576], [5.572, 7.818, 17.21], [-0.168, 5.477, 23.046], [2.312, 7.229, 21.291], [-0.02, 4.254, 13.642], [5.033, 7.231, 21.097], [7.891, 1.981, 23.107], [2.64, 5.479, 23.105], [7.56, 7.232, 21.295], [5.633, 3.418, 14.34], [5.235, 3.74, 18.898], [0.091, 8.844, 16.131], [-0.169, 8.98, 23.05], [0.877, 5.584, 19.501], [5.032, 10.73, 21.098], [4.976, 7.054, 18.936], [8.171, 7.066, 17.546], [7.413, 8.907, 17.828], [-0.214, 3.729, 21.091], [5.08, 1.979, 23.054], [2.314, 3.73, 21.291], [7.892, 8.982, 23.108], [3.786, 3.728, 22.681], [1.013, 1.891, 19.497], [6.449, 1.981, 21.583], [2.639, 1.98, 23.104], [3.981, 0.801, 15.654], [0.643, 0.683, 17.137], [6.451, 5.48, 21.581], [1.287, 9.176, 19.345], [9.695, 6.958, 19.051], [9.62, 1.268, 15.698], [-0.217, 10.728, 21.092], [6.225, 5.539, 19.43], [-0.216, 7.23, 21.092], [7.892, 5.482, 23.106], [1.996, 5.754, 17.823], [6.447, 8.981, 21.584], [1.201, 5.478, 21.576], [9.016, 1.812, 18.926], [9.517, 5.943, 13.73], [-0.345, 10.788, 18.945], [8.964, 5.074, 18.843], [3.783, 10.729, 22.682], [8.936, 8.917, 19.257], [2.007, 8.986, 15.63], [1.397, 3.884, 17.538], [8.032, 4.894, 16.981], [1.2, 1.98, 21.575], [9.036, 7.23, 22.679], [6.068, 10.504, 17.327], [5.081, 5.479, 23.051], [9.311, 3.384, 16.888], [3.784, 7.228, 22.681], [5.035, 3.729, 21.097], [5.026, 10.985, 18.948], [0.438, 7.219, 17.516], [4.624, 5.658, 14.659], [2.638, 8.979, 23.103], [3.872, 5.279, 18.484], [-0.169, 1.98, 23.047], [6.2, 2.012, 19.516], [8.977, 9.978, 16.984], [10.173, 7.53, 14.727], [-0.242, 3.422, 18.806], [2.311, 10.73, 21.292], [7.56, 10.73, 21.295], [5.079, 8.979, 23.056], [6.338, 3.819, 17.21], [6.065, 8.963, 19.458], [-0.22, 10.176, 14.679], [3.42, 3.953, 15.349], [5.696, 4.786, 11.163], [0.649, 3.059, 13.632], [5.927, 1.933, 15.891], [4.126, 2.184, 18.102], [2.984, 7.663, 18.58], [0.732, 2.305, 14.78], [4.716, 4.257, 14.652], [8.264, 5.481, 15.118], [4.058, 9.244, 16.122], [3.335, 9.94, 18.286], [1.189, 2.603, 12.446], [2.497, 8.946, 18.765], [3.429, 5.402, 15.341], [2.585, 6.223, 15.923], [1.299, 8.809, 13.352], [2.361, 2.051, 16.594]]}, "notes_on_the_results": {"known_limit": "Where our DFT code holds a lanthanide's 4f shell in the core, it uses pslibrary's PAW files with an added f projector. That projector was set by agreement with VASP, so a repeat in VASP isn't wholly independent. "}, "run_times": ["melt and quench of 2 cells with the learned potential PET-MAD, 64 runs (164 atoms): 2,063 to 5,415 s each on 4 vCPUs (AMD EPYC, Intel Xeon).", "r²SCAN relaxation in our DFT code, 128 runs (164 atoms): 121 to 945 s each on 16 vCPUs (AMD EPYC, Intel Xeon).", "HSE06 single point in our DFT code, 4 runs (164 atoms): 488 to 1,310 s each on 16 vCPUs (AMD EPYC, Intel Xeon)."]}